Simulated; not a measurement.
{"formula": "SrTiGeO5", "space_group": "P2_1/c", "property": "lattice thermal conductivity", "of": {"temperature_K": 600}, "method": {"name": "the phonons' Boltzmann equation with three-phonon, four-phonon and isotope scattering, and wave-like tunnelling between branches, on forces from r²SCAN", "program": "The DFT code, phono3py 4.13 and FourPhonon 1.3, with our own scripts for the force constants", "known_error": "In our test of r²SCAN near 300 K on 7 crystals with such strongly damped phonons, it was typically a factor of 1.4 from the measured value, and mostly too low."}, "notes": ["The crystal is taken as perfectly ordered, and any mixing of its elements on one kind of site, as in a solid solution, would usually lower the conductivity, and greatly if their masses differ widely.", "The conductivity is a mean over directions, for the perfect lattice as it is at 0 K, whether or not that survives to this temperature.", "The force constants were fitted to the forces in 70 randomly displaced supercells, with Born charges found by perturbation theory with r²SCAN.", "The strongest bonds set the cubic forces' share, which says little of a loosely held atom.", "The carriers' medians are weighted by the heat that each mode carries, and that of the free path needn't be the product of the other two. These medians follow whichever modes still carry the heat, so more scattering can raise them.", "Branches are counted from the lowest at each wavevector.", "The phonons' mesh has 175 wavevectors, and a listed mode's share of the heat is that of all its equivalent wavevectors together. The modes nearest Γ also stand for the longer waves that the mesh misses, so their shares, and those of the lowest frequencies, depend on the mesh.", "Tunnelling between branches is in the conductivity, and is left out of the shares of the heat and of the medians.", "Wavevectors q are in the reciprocal axes of the conventional cell.", "The remaining notes are on the crystal's structure and ground state.", "In a wide-gap oxide of Ti, V, Nb, Ta, Mo or W, the gap in r²SCAN is typically 0 to 15% below the measured edge of absorption, by our tests."], "caution": "Some of these results are doubtful; see the notes after them.", "values": {"conductivity_W_per_m_K": 2.4, "conductivity_by_axis_W_per_m_K": {"a": 2.6, "b": 2.2, "c": 2.2}, "principal_conductivities_W_per_m_K": [2.2, 2.2, 2.8], "isotopically_pure_conductivity_W_per_m_K": 2.4, "conductivity_in_100_nm_grains_W_per_m_K": 2.2, "conductivity_by_axis_within_one_100_nm_grain_W_per_m_K": {"a": 2.3, "b": 2.0, "c": 2.1}, "frequency_below_which_heat_is_carried_in_100_nm_grains_cm-1": {"50%": 93, "90%": 463}, "percent_of_heat_by_the_lowest_three_branches_in_100_nm_grains": 37, "lattice_thermal_diffusivity_mm2_per_s": 0.81, "isochoric_heat_capacity_MJ_per_m3_K": 2.98, "heat_carriers": {"median_free_path_nm": 4.7, "median_speed_km_per_s": 2.9, "median_lifetime_ps": 1.7, "percent_of_heat_capacity_that_carries_half_the_heat": 1.1}, "frequency_below_which_heat_is_carried_cm-1": {"50%": 77, "90%": 406}, "percent_of_heat_by_frequency_cm-1": {"0 to 100": 58, "100 to 200": 21, "200 to 300": 6, "300 to 400": 4, "400 to 500": 2, "500 to 600": 4, "over 600": 4}, "percent_of_heat_by_branch": {"1": 16, "2": 19, "3": 7, "4": 7, "5": 3, "6": 6, "7 to 96": 42}, "modes_that_carry_the_most_heat": [{"branch": 4, "at": "q = (0, 1/5, 0)", "equivalent_wavevectors": 2, "frequency_cm-1": 56, "speed_km_per_s": 7.2, "lifetime_ps": 8.7, "percent_of_heat": 5.6}, {"branch": 1, "at": "q = (1/7, 0, 0)", "equivalent_wavevectors": 2, "frequency_cm-1": 23, "speed_km_per_s": 2.9, "lifetime_ps": 34, "percent_of_heat": 3.6}, {"branch": 2, "at": "q = (1/7, 0, −1/5)", "equivalent_wavevectors": 2, "frequency_cm-1": 35, "speed_km_per_s": 4.8, "lifetime_ps": 9.0, "percent_of_heat": 3.3}, {"branch": 2, "at": "q = (1/7, 0, 0)", "equivalent_wavevectors": 2, "frequency_cm-1": 29, "speed_km_per_s": 3.6, "lifetime_ps": 19, "percent_of_heat": 3.1}, {"branch": 2, "at": "q = (0, 1/5, 0)", "equivalent_wavevectors": 2, "frequency_cm-1": 28, "speed_km_per_s": 3.6, "lifetime_ps": 19, "percent_of_heat": 3.0}, {"branch": 2, "at": "q = (0, 0, 1/5)", "equivalent_wavevectors": 2, "frequency_cm-1": 39, "speed_km_per_s": 4.5, "lifetime_ps": 5.9, "percent_of_heat": 1.9}, {"branch": 6, "at": "q = (1/7, 1/5, 0)", "equivalent_wavevectors": 4, "frequency_cm-1": 74, "speed_km_per_s": 5.1, "lifetime_ps": 2.8, "percent_of_heat": 1.6}, {"branch": 2, "at": "q = (0, 1/5, 1/5)", "equivalent_wavevectors": 4, "frequency_cm-1": 49, "speed_km_per_s": 3.5, "lifetime_ps": 4.9, "percent_of_heat": 1.5}], "heat_capacity_weighted_anharmonic_linewidth_percent_of_frequency": 5.7, "cubic_forces_at_classical_thermal_displacements_percent_of_harmonic": 22, "four_phonon_percent_of_heat_carrying_phonons_scattering": 14, "tunnelling_percent_of_conductivity": 38}, "structure": {"cell": {"a": 6.801, "b": 9.08, "c": 7.228, "beta": 113.48}, "sites": [["Sr", "4e", 0.2529, 0.0792, 0.2453], ["Ti", "4e", 0.2491, 0.7476, 0.988], ["Ge", "4e", 0.2489, 0.0635, 0.7482], ["O", "4e", 0.0546, 0.1842, 0.5843], ["O", "4e", 0.1499, 0.5457, 0.393], ["O", "4e", 0.2516, 0.6911, 0.7504], ["O", "4e", 0.3461, 0.5439, 0.1008], ["O", "4e", 0.4438, 0.1819, 0.9162]], "relaxed_in": "r²SCAN", "starting_structure": "a calculated one from the Materials Project"}, "ground_state": {"method": "r²SCAN", "program": "dft", "energy_above_hull_meV_per_atom": 0, "magnetic_order": "none"}, "notes_on_the_results": {"notes": ["The direction of the lowest principal value lies 15° from c.", "The conductivity would be 12% higher without four-phonon scattering, and 1% lower in the relaxation-time approximation.", "Our own correction for the longest sound waves, which phono3py's mesh samples poorly, gives 9% of the conductivity.", "The grains' walls are taken to scatter every phonon. The conductivity in grains includes 0.90 W/(m K) of tunnelling, which was calculated again with the walls' scattering added to the modes' widths. The values by axis within one grain include tunnelling.", "Tunnelling isn't calculated again for the mean values without four-phonon scattering and with one isotope of each element, but is held at 0.90 W/(m K).", "By the fitted force constants, the lowest optical mode at Γ is 54 cm⁻¹, with 73% of its kinetic energy on Sr, 15% on O and 11% on Ti; and the lowest mode of the waves that double the cell, at q = (0, 1/2, 0), is 34 cm⁻¹, moving the atoms mostly along c, with 53% of its kinetic energy on Sr, 20% on O, 14% on Ge and 12% on Ti. Under 40 cm⁻¹ the fit can be off by tens of cm⁻¹, and can hide a weak instability. A mode can be low because its atoms are heavy, so these shares needn't show which atom is held most loosely.", "At 600 K its phonons are strongly damped. Heat then also shifts their frequencies, which is left out, and can change the value by a third or more.", "A separate calculation of its harmonic spectrum, by frozen waves, found no imaginary mode at its own wavevectors."]}, "run_times": {"this_property": ["Drawing of randomly displaced supercells: 5 s on 4 vCPUs (AMD EPYC).", "r²SCAN single point, 72 runs: from 10 s (128 atoms, 2 k-points) to 93 s (160 atoms, 6 k-points) on 16 vCPUs, summing to 33 min.", "r²SCAN single point, 2 runs (96 atoms, 2 k-points): 36 to 40 s each on 4 vCPUs (AMD EPYC).", "r²SCAN DFPT permittivity and Born charges with their ground state (32 atoms, 24 k-points, further k-points of its own for the field's response): 62 s on 16 vCPUs (AMD EPYC).", "phono3py and FourPhonon, phonon Boltzmann transport with three-phonon scattering and randomly sampled four-phonon processes, after a fit of force constants to given forces (32 atoms, 175 three-phonon q-points): 8.9 min on 16 vCPUs (AMD EPYC).", "Together these used 12 vCPU-hours."]}}